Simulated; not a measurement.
{"series": "On amorphous ZrF₄, one Zr atom takes one OCH₃ after another", "what_changes": "their number", "about": "These values are gathered from the members' own records, and the series may have further members that aren't given here. A pair of members is compared in the methods that have both. The methods disagree on it if two put it in opposite orders, each by more than any stated margin, and it's otherwise too close to tell if one is within that margin. Signs are counted likewise. A percentage is null where the mean size is within the margin. Agreement between methods doesn't show that they're right.", "quantities": [{"quantity": "the energy to take up the last ligand from its acid, in eV", "methods_and_checks": ["A model of a step in thermal atomic layer etching. Materials and reagents are varied systematically, so this pair needn't be a known or workable etch. Each value is the energy of its equation's right side less the left, so a large positive one is a very unfavourable step. What isn't in square brackets is a gas. Each gas is the one written molecule, though some would condense or form dimers, as those of Al and Ga do strongly. Plane-wave PAW DFT, with no zero-point terms. Learned potentials proposed the structures, r²SCAN+rVV10 converged them, and any other method is a single point on those. RPBE has no dispersion term, so can put a state that dispersion binds, as it does a large adsorbed molecule, far too high. This sort missed our check against the temperatures at which chlorosilanes and TiCl₄ begin to etch fluoride powders, which tests only an order. Over 17 cases, the energy of an atom's whole removal from one flat face in r²SCAN+rVV10 put 28 of 38 like pairs (74%) in the measured order, where the mark was 75% and chance gives 50%. Those cases rest on seven slabs, and no other ligand or sort of surface was tested. With two or more ligands on the atom, one search alone can miss a far lower form. "], "members": [{"member": "1", "note": "[surface] + CH₃OH → [Zr with 1 OCH₃] + HF. Its own record lists a doubt.", "r²SCAN+rVV10": 0.03, "HSE06-D3(BJ)": -0.02, "rev-vdW-DF2": 0.01, "RPBE": 0.15, "ωB97M-V": 0.02}, {"member": "2", "note": "[Zr with 1 OCH₃] + CH₃OH → [Zr with 2 OCH₃] + HF. Its own record lists a doubt.", "r²SCAN+rVV10": 0.22, "HSE06-D3(BJ)": 0.12, "rev-vdW-DF2": 0.17, "RPBE": 0.5, "ωB97M-V": 0.22}, {"member": "3", "note": "[Zr with 2 OCH₃] + CH₃OH → [Zr with 3 OCH₃] + HF. By a learned potential, the surface with 3 OCH₃ on its Zr atom and 3 F fewer is metastable by about 0.3 eV. Its own record lists a doubt.", "r²SCAN+rVV10": 0.29, "HSE06-D3(BJ)": 0.3, "rev-vdW-DF2": 0.27, "RPBE": 0.73, "ωB97M-V": 0.29}, {"member": "4", "note": "[Zr with 3 OCH₃] + CH₃OH → [Zr with 4 OCH₃] + HF. By a learned potential, the surface with 4 OCH₃ on its Zr atom and 4 F fewer is metastable by about 0.7 eV. Its own record lists a doubt.", "r²SCAN+rVV10": 0.69, "HSE06-D3(BJ)": 0.73, "rev-vdW-DF2": 0.7, "RPBE": 1.22, "ωB97M-V": 0.66}], "agreement": {"margin": 0.03, "all methods but RPBE": {"on_each_member's_sign": {"agree": 3, "disagree": 0, "too_close_to_tell": 1}, "on_each_pair's_order": {"agree": 6, "disagree": 0}}, "all methods": {"on_each_member's_sign": {"agree": 3, "disagree": 0, "too_close_to_tell": 1}, "on_each_pair's_order": {"agree": 6, "disagree": 0}}, "HSE06-D3(BJ) against r²SCAN+rVV10": {"on_each_member's_sign": {"agree": 3, "disagree": 0, "too_close_to_tell": 1}, "on_each_pair's_order": {"agree": 6, "disagree": 0}, "mean_difference": -0.025, "mean_absolute_difference_as_percent_of_the_mean_size": 16.3, "mean_absolute_difference_in_changes_between_members_as_percent_of_their_mean_size": 23.4}, "rev-vdW-DF2 against r²SCAN+rVV10": {"on_each_member's_sign": {"agree": 3, "disagree": 0, "too_close_to_tell": 1}, "on_each_pair's_order": {"agree": 6, "disagree": 0}, "mean_difference": -0.02, "mean_absolute_difference_as_percent_of_the_mean_size": 8.1, "mean_absolute_difference_in_changes_between_members_as_percent_of_their_mean_size": 8.8}, "ωB97M-V against r²SCAN+rVV10": {"on_each_member's_sign": {"agree": 3, "disagree": 0, "too_close_to_tell": 1}, "on_each_pair's_order": {"agree": 6, "disagree": 0}, "mean_difference": -0.01, "mean_absolute_difference_as_percent_of_the_mean_size": 3.3, "mean_absolute_difference_in_changes_between_members_as_percent_of_their_mean_size": 4.9}, "RPBE against r²SCAN+rVV10": {"on_each_member's_sign": {"agree": 3, "disagree": 0, "too_close_to_tell": 1}, "on_each_pair's_order": {"agree": 6, "disagree": 0}, "mean_difference": 0.343, "mean_absolute_difference_as_percent_of_the_mean_size": 111.4, "mean_absolute_difference_in_changes_between_members_as_percent_of_their_mean_size": 67.8}}}, {"quantity": "the energy for the atom to leave with its ligands, in eV", "methods_and_checks": ["A model of a step in thermal atomic layer etching. Materials and reagents are varied systematically, so this pair needn't be a known or workable etch. Each value is the energy of its equation's right side less the left, so a large positive one is a very unfavourable step. What isn't in square brackets is a gas. Each gas is the one written molecule, though some would condense or form dimers, as those of Al and Ga do strongly. Plane-wave PAW DFT, with no zero-point terms. Learned potentials proposed the structures, r²SCAN+rVV10 converged them, and any other method is a single point on those. RPBE has no dispersion term, so can put a state that dispersion binds, as it does a large adsorbed molecule, far too high. This sort missed our check against the temperatures at which chlorosilanes and TiCl₄ begin to etch fluoride powders, which tests only an order. Over 17 cases, the energy of an atom's whole removal from one flat face in r²SCAN+rVV10 put 28 of 38 like pairs (74%) in the measured order, where the mark was 75% and chance gives 50%. Those cases rest on seven slabs, and no other ligand or sort of surface was tested. With two or more ligands on the atom, one search alone can miss a far lower form. "], "members": [{"member": "1", "note": "[Zr with 1 OCH₃] → [vacancy] + ZrF₃(OCH₃). Its own record lists a doubt.", "r²SCAN+rVV10": 3.32, "HSE06-D3(BJ)": 3.08, "rev-vdW-DF2": 2.72, "ωB97M-V": 3.31}, {"member": "2", "note": "[Zr with 2 OCH₃] → [vacancy] + ZrF₂(OCH₃)₂. Its own record lists a doubt.", "r²SCAN+rVV10": 3.56, "HSE06-D3(BJ)": 3.37, "rev-vdW-DF2": 2.98, "ωB97M-V": 3.52}, {"member": "3", "note": "[Zr with 3 OCH₃] → [vacancy] + ZrF(OCH₃)₃. By a learned potential, the surface with 3 OCH₃ on its Zr atom and 3 F fewer is metastable by about 0.3 eV. Its own record lists a doubt.", "r²SCAN+rVV10": 3.79, "HSE06-D3(BJ)": 3.54, "rev-vdW-DF2": 3.2, "ωB97M-V": 3.73}, {"member": "4", "note": "[Zr with 4 OCH₃] → [vacancy] + Zr(OCH₃)₄. By a learned potential, the surface with 4 OCH₃ on its Zr atom and 4 F fewer is metastable by about 0.7 eV. Its own record lists a doubt.", "r²SCAN+rVV10": 3.67, "HSE06-D3(BJ)": 3.34, "rev-vdW-DF2": 3.05, "ωB97M-V": 3.62}]}, {"quantity": "the energy of the whole removal from this site, in eV", "methods_and_checks": ["A model of a step in thermal atomic layer etching. Materials and reagents are varied systematically, so this pair needn't be a known or workable etch. Each value is the energy of its equation's right side less the left, so a large positive one is a very unfavourable step. What isn't in square brackets is a gas. Each gas is the one written molecule, though some would condense or form dimers, as those of Al and Ga do strongly. Plane-wave PAW DFT, with no zero-point terms. Learned potentials proposed the structures, r²SCAN+rVV10 converged them, and any other method is a single point on those. RPBE has no dispersion term, so can put a state that dispersion binds, as it does a large adsorbed molecule, far too high. This sort missed our check against the temperatures at which chlorosilanes and TiCl₄ begin to etch fluoride powders, which tests only an order. Over 17 cases, the energy of an atom's whole removal from one flat face in r²SCAN+rVV10 put 28 of 38 like pairs (74%) in the measured order, where the mark was 75% and chance gives 50%. Those cases rest on seven slabs, and no other ligand or sort of surface was tested. With two or more ligands on the atom, one search alone can miss a far lower form. "], "members": [{"member": "1", "note": "[surface] + CH₃OH → [vacancy] + ZrF₃(OCH₃) + HF. Its own record lists a doubt.", "r²SCAN+rVV10": 3.35, "HSE06-D3(BJ)": 3.05, "rev-vdW-DF2": 2.73, "ωB97M-V": 3.33}, {"member": "2", "note": "[surface] + 2 CH₃OH → [vacancy] + ZrF₂(OCH₃)₂ + 2 HF. Its own record lists a doubt.", "r²SCAN+rVV10": 3.81, "rev-vdW-DF2": 3.16, "ωB97M-V": 3.76}, {"member": "3", "note": "[surface] + 3 CH₃OH → [vacancy] + ZrF(OCH₃)₃ + 3 HF. Its own record lists a doubt.", "r²SCAN+rVV10": 4.33, "HSE06-D3(BJ)": 3.94, "rev-vdW-DF2": 3.65, "ωB97M-V": 4.26}, {"member": "4", "note": "[surface] + 4 CH₃OH → [vacancy] + Zr(OCH₃)₄ + 4 HF. Its own record lists a doubt.", "r²SCAN+rVV10": 4.91, "HSE06-D3(BJ)": 4.47, "rev-vdW-DF2": 4.2, "ωB97M-V": 4.82}]}, {"quantity": "the energy to take up the last ligand from another reagent, in eV", "methods_and_checks": ["A model of a step in thermal atomic layer etching. Materials and reagents are varied systematically, so this pair needn't be a known or workable etch. Each value is the energy of its equation's right side less the left, so a large positive one is a very unfavourable step. What isn't in square brackets is a gas. Each gas is the one written molecule, though some would condense or form dimers, as those of Al and Ga do strongly. Plane-wave PAW DFT, with no zero-point terms. Learned potentials proposed the structures, r²SCAN+rVV10 converged them, and any other method is a single point on those. RPBE has no dispersion term, so can put a state that dispersion binds, as it does a large adsorbed molecule, far too high. This sort missed our check against the temperatures at which chlorosilanes and TiCl₄ begin to etch fluoride powders, which tests only an order. Over 17 cases, the energy of an atom's whole removal from one flat face in r²SCAN+rVV10 put 28 of 38 like pairs (74%) in the measured order, where the mark was 75% and chance gives 50%. Those cases rest on seven slabs, and no other ligand or sort of surface was tested. With two or more ligands on the atom, one search alone can miss a far lower form. "], "members": [{"member": "1", "note": "[surface] + Si(CH₃)₃(OCH₃) → [Zr with 1 OCH₃] + SiF(CH₃)₃. Its own record lists a doubt.", "r²SCAN+rVV10": -0.51, "HSE06-D3(BJ)": -0.53, "rev-vdW-DF2": -0.49, "RPBE": -0.47, "ωB97M-V": -0.5}, {"member": "2", "note": "[Zr with 1 OCH₃] + Si(CH₃)₃(OCH₃) → [Zr with 2 OCH₃] + SiF(CH₃)₃. Its own record lists a doubt.", "r²SCAN+rVV10": -0.33, "HSE06-D3(BJ)": -0.39, "rev-vdW-DF2": -0.33, "RPBE": -0.11, "ωB97M-V": -0.29}, {"member": "3", "note": "[Zr with 2 OCH₃] + Si(CH₃)₃(OCH₃) → [Zr with 3 OCH₃] + SiF(CH₃)₃. By a learned potential, the surface with 3 OCH₃ on its Zr atom and 3 F fewer is metastable by about 0.3 eV. Its own record lists a doubt.", "r²SCAN+rVV10": -0.25, "HSE06-D3(BJ)": -0.21, "rev-vdW-DF2": -0.23, "RPBE": 0.11, "ωB97M-V": -0.22}, {"member": "4", "note": "[Zr with 3 OCH₃] + Si(CH₃)₃(OCH₃) → [Zr with 4 OCH₃] + SiF(CH₃)₃. By a learned potential, the surface with 4 OCH₃ on its Zr atom and 4 F fewer is metastable by about 0.7 eV. Its own record lists a doubt.", "r²SCAN+rVV10": 0.15, "HSE06-D3(BJ)": 0.22, "rev-vdW-DF2": 0.19, "RPBE": 0.61, "ωB97M-V": 0.14}], "agreement": {"margin": 0.03, "all methods but RPBE": {"on_each_member's_sign": {"agree": 4, "disagree": 0}, "on_each_pair's_order": {"agree": 6, "disagree": 0}}, "all methods": {"on_each_member's_sign": {"agree": 3, "disagree": 1}, "on_each_pair's_order": {"agree": 6, "disagree": 0}}, "HSE06-D3(BJ) against r²SCAN+rVV10": {"on_each_member's_sign": {"agree": 4, "disagree": 0}, "on_each_pair's_order": {"agree": 6, "disagree": 0}, "mean_difference": 0.0075, "mean_absolute_difference_as_percent_of_the_mean_size": 15.3, "mean_absolute_difference_in_changes_between_members_as_percent_of_their_mean_size": 21.8}, "rev-vdW-DF2 against r²SCAN+rVV10": {"on_each_member's_sign": {"agree": 4, "disagree": 0}, "on_each_pair's_order": {"agree": 6, "disagree": 0}, "mean_difference": 0.02, "mean_absolute_difference_as_percent_of_the_mean_size": 6.5, "mean_absolute_difference_in_changes_between_members_as_percent_of_their_mean_size": 5.8}, "ωB97M-V against r²SCAN+rVV10": {"on_each_member's_sign": {"agree": 4, "disagree": 0}, "on_each_pair's_order": {"agree": 6, "disagree": 0}, "mean_difference": 0.0175, "mean_absolute_difference_as_percent_of_the_mean_size": 7.3, "mean_absolute_difference_in_changes_between_members_as_percent_of_their_mean_size": 8.3}, "RPBE against r²SCAN+rVV10": {"on_each_member's_sign": {"agree": 3, "disagree": 1}, "on_each_pair's_order": {"agree": 6, "disagree": 0}, "mean_difference": 0.27, "mean_absolute_difference_as_percent_of_the_mean_size": 87.1, "mean_absolute_difference_in_changes_between_members_as_percent_of_their_mean_size": 68.0}}}, {"quantity": "the energy of the whole removal from this site by that reagent, in eV", "methods_and_checks": ["A model of a step in thermal atomic layer etching. Materials and reagents are varied systematically, so this pair needn't be a known or workable etch. Each value is the energy of its equation's right side less the left, so a large positive one is a very unfavourable step. What isn't in square brackets is a gas. Each gas is the one written molecule, though some would condense or form dimers, as those of Al and Ga do strongly. Plane-wave PAW DFT, with no zero-point terms. Learned potentials proposed the structures, r²SCAN+rVV10 converged them, and any other method is a single point on those. RPBE has no dispersion term, so can put a state that dispersion binds, as it does a large adsorbed molecule, far too high. This sort missed our check against the temperatures at which chlorosilanes and TiCl₄ begin to etch fluoride powders, which tests only an order. Over 17 cases, the energy of an atom's whole removal from one flat face in r²SCAN+rVV10 put 28 of 38 like pairs (74%) in the measured order, where the mark was 75% and chance gives 50%. Those cases rest on seven slabs, and no other ligand or sort of surface was tested. With two or more ligands on the atom, one search alone can miss a far lower form. "], "members": [{"member": "1", "note": "[surface] + Si(CH₃)₃(OCH₃) → [vacancy] + ZrF₃(OCH₃) + SiF(CH₃)₃. Its own record lists a doubt.", "r²SCAN+rVV10": 2.8, "HSE06-D3(BJ)": 2.55, "rev-vdW-DF2": 2.23, "ωB97M-V": 2.81}, {"member": "2", "note": "[surface] + 2 Si(CH₃)₃(OCH₃) → [vacancy] + ZrF₂(OCH₃)₂ + 2 SiF(CH₃)₃. Its own record lists a doubt.", "r²SCAN+rVV10": 2.72, "HSE06-D3(BJ)": 2.45, "rev-vdW-DF2": 2.15, "ωB97M-V": 2.73}, {"member": "3", "note": "[surface] + 3 Si(CH₃)₃(OCH₃) → [vacancy] + ZrF(OCH₃)₃ + 3 SiF(CH₃)₃. Its own record lists a doubt.", "r²SCAN+rVV10": 2.69, "HSE06-D3(BJ)": 2.41, "rev-vdW-DF2": 2.14, "ωB97M-V": 2.71}, {"member": "4", "note": "[surface] + 4 Si(CH₃)₃(OCH₃) → [vacancy] + Zr(OCH₃)₄ + 4 SiF(CH₃)₃. Its own record lists a doubt.", "r²SCAN+rVV10": 2.72, "HSE06-D3(BJ)": 2.44, "rev-vdW-DF2": 2.19, "RPBE": 1.0, "ωB97M-V": 2.75}]}]}